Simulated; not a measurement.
{"material": "amorphous HfAl₂O₅", "defect": "holes trapped by the film itself, singly and as a closed-shell pair", "method": "These results are calculated by density functional theory, in the hybrid HSE06 unless a key names another functional. The film is modelled by 6 periodic cells, with no surface, which were chosen from 8 for a low energy and a wide gap. First the learned potential PET-MAD-S 1.6 quenched them from the melt at about 70 K/ps, with springs to keep hot anions from pairing. r²SCAN then aged each by keeping whichever of over 100 local disturbances lowered it, and r²SCAN+rVV10 relaxed it to zero stress. Plain r²SCAN then relaxed its atoms once more. Each site is one cell, with the deepest trap that was found in it at each charge. A pair can lie elsewhere than a single carrier, or switch several bonds, so U needn't be one trap's. Our plane-wave PAW DFT code relaxed each charge at fixed volume and spin, first in r²SCAN (500 eV) from distorted starts and from the neighbouring charges' structures, and then in HSE06 (450 eV) from the best of those, at the k-point (¼, ¼, ¼), with Γ too for the band edges. Spin–orbit coupling and zero-point motion are left out. Charged cells have Kumagai and Oba's correction, and vertical levels that of Gake et al., both in our own code, with the film's dielectric constants from perturbation theory in r²SCAN, at Γ in one to three of its cells.", "known_error": "In our tests, mostly on vacancies, H and main-group guests in oxides and nitrides, a site's thermodynamic level in HSE06 moved by 0.05 eV in VASP at the same structures (root mean square), by 0.2 in a cell four times as large, and by 0.2 with 60% more starts, which moved a mean of six sites by 0.1. Most hardly moved, and a few by 1 eV or more. Those starts moved HSE06's vertical levels by 0.4 eV, and formation energies in both HSE06 and r²SCAN by 0.2, apart from two sites in Si₃N₄. Where we compared them, HSE06's gaps of such cells lay from about 1.5 eV under measured ones (SiO₂ and AlN) to about 1 over (Nb₂O₅), so whether a level near an edge is in a real film's gap isn't settled.", "check_against_measurements": "In HSE06, eleven vertical levels in amorphous oxides were 0.9 eV from measured absorption, photoemission and detrapping energies (root mean square), which misses our bar of 0.6, though an absorption also has the attraction that these leave out. The error in a change was 1.2 eV, against 2.1 for predicting none. HSE06's thermodynamic levels in two silicate glasses failed against redox potentials in melts: under 80% of pairs were in order, and changes were worse than predicting none. A melt compensates each charge and these cells don't, and the errors follow the defect's charge, by about 1 eV for each unit.", "definitions": "A level is the Fermi level at which two relaxed charges are equal in energy, whatever barrier lies between them. A vertical level keeps the atoms of its first charge, and has no attraction between electron and hole. Each method's edges are its own highest filled and lowest empty levels of the same cell with nothing added. They can be tail states, and they and the film's own traps can lie on the miscoordinated atoms that a fast quench leaves. U is the level at which a charge gains an electron less that at which it loses one. A carrier counts as spread if under about half of it lies in a sphere of 15 atoms' volume. So small a cell can't hold a shallow, hydrogen-like state. A state with no unpaired electron is spin-restricted. Each method has its own state of each charge, which is the lowest that it found, except that one with a spread carrier has to be 0.7 eV lower to count. Charges that weren't tried can be lower, as the film itself can trap further carriers. A bond is any contact within 0.45 Å of the covalent radii's sum that no third atom bridges at over 80°.", "charges_tried": ["+2", "+1", "0"], "sites": 6, "levels": [{"charges": "+2/+1", "above_valence_edge_in_hse06_ev": {"mean": 0.89, "standard_deviation": 0.42, "sites": 6}, "below_conduction_edge_in_hse06_ev": {"mean": 4.84, "standard_deviation": 0.37, "sites": 6}, "above_valence_edge_by_site_in_hse06_ev": [0.87, 1.64, 0.78, 0.99, 0.57, 0.47], "above_valence_edge_in_r2scan_ev": {"mean": -0.22, "standard_deviation": 0.38, "sites": 6}}, {"charges": "+1/0", "above_valence_edge_in_hse06_ev": {"mean": 0.83, "standard_deviation": 0.22, "sites": 6}, "below_conduction_edge_in_hse06_ev": {"mean": 4.91, "standard_deviation": 0.22, "sites": 6}, "above_valence_edge_by_site_in_hse06_ev": [1.18, 0.64, 0.82, 0.57, 0.81, 0.93], "above_valence_edge_in_r2scan_ev": {"mean": 0.14, "standard_deviation": 0.16, "sites": 6}}, {"charges": "+2/0", "above_valence_edge_in_hse06_ev": {"mean": 0.86, "standard_deviation": 0.18, "sites": 6}, "below_conduction_edge_in_hse06_ev": {"mean": 4.87, "standard_deviation": 0.12, "sites": 6}, "above_valence_edge_by_site_in_hse06_ev": [1.03, 1.14, 0.8, 0.78, 0.69, 0.7], "above_valence_edge_in_r2scan_ev": {"mean": -0.04, "standard_deviation": 0.19, "sites": 6}}], "vertical_levels": [{"from_charge": "+2", "to_charge": "+1", "above_valence_edge_in_hse06_ev": {"mean": 5.46, "standard_deviation": 0.21, "sites": 4}, "below_conduction_edge_in_hse06_ev": {"mean": 0.26, "standard_deviation": 0.11, "sites": 4}, "above_valence_edge_by_site_in_hse06_ev": [null, 5.72, 5.54, null, 5.32, 5.24], "notes_on_hse06": ["At 2 of the 6 sites there is no value, as a carrier lay away from the defect, the orbital nearest the gap wasn't the defect's, the changed state wasn't found on it, or a calculation failed. The mean leaves such sites out."]}, {"from_charge": "+1", "to_charge": "0", "above_valence_edge_in_hse06_ev": {"mean": 2.55, "standard_deviation": 0.4, "sites": 6}, "below_conduction_edge_in_hse06_ev": {"mean": 3.18, "standard_deviation": 0.36, "sites": 6}, "above_valence_edge_by_site_in_hse06_ev": [3.09, 2.11, 2.72, 2.05, 2.79, 2.55]}], "u_by_charge_in_hse06_ev": {"+1": {"mean": -0.06, "standard_deviation": 0.55, "sites": 6}}, "states_in_hse06": [{"charge": "+2", "sites_by_where_its_carriers_lie": {"bound": 6}, "sites_where_it_is_the_lowest_of_the_charges_tried_somewhere_in_the_gap": 6, "sites_by_unpaired_electrons": {"0": 6}, "sites_with_a_new_bond_between_anions": {"O–O": 6}}, {"charge": "+1", "sites_by_where_its_carriers_lie": {"bound": 6}, "sites_where_it_is_the_lowest_of_the_charges_tried_somewhere_in_the_gap": 4, "sites_by_unpaired_electrons": {"1": 6}, "sites_by_element_with_most_spin": {"O": 6}}, {"charge": "0", "sites_where_it_is_the_lowest_of_the_charges_tried_somewhere_in_the_gap": 6, "sites_by_unpaired_electrons": {"0": 6}}], "film": {"cells": 6, "atoms_in_a_cell": {"Al": 28, "Hf": 14, "O": 70}, "atoms_of_all_its_cells_by_number_of_bonds_in_r2scan": {"Al": {"4": 67, "5": 84, "6": 17}, "Hf": {"5": 4, "6": 35, "7": 39, "8": 6}, "O": {"2": 12, "3": 315, "4": 93}}, "density_in_r2scan_rvv10_g_per_cm3": 5.79, "static_dielectric_constant_in_r2scan": 13.41, "electronic_dielectric_constant_in_r2scan": 3.41, "gap_in_hse06_ev": 5.73, "gap_in_r2scan_ev": 4.59}, "run_times": ["a batch of r²SCAN relaxations in our DFT code, 53 runs (112 atoms): 14 to 628 s each on 16 vCPUs (AMD EPYC).", "a batch of r²SCAN single points in our DFT code, 6 runs (112 atoms): 10 to 14 s each on 16 vCPUs (AMD EPYC).", "a batch of HSE06 relaxations in our DFT code, 36 runs (112 atoms): 83 to 3,704 s each on 16 vCPUs (AMD EPYC).", "a batch of HSE06 single points in our DFT code, 12 runs (112 atoms): 27 to 376 s each on 16 vCPUs (AMD EPYC)."]}